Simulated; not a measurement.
{"formula": "Ni3(PO4)2", "space_group": "P2_1/c", "property": "vacancy", "of": {"defect": "Ni vacancy", "site": ["Ni", "2a", 0, 0, 0], "charge": 0}, "method": {"name": "r²SCAN+U (U = 2.4 eV on Ni) supercell, relaxed in a fixed cell", "program": "dft", "known_error": ""}, "notes": ["It is in a ferrimagnetic supercell of 104 atoms that repeats every 11.1 Å.", "With a U, the energy of elemental Ni has a shift that is fitted to measured formation enthalpies.", "In the compound the chemical potential of Ni is at most its element's, and wherever it is lower, the vacancy costs less by as much.", "Only the neutral defect was calculated, though in a crystal with a gap a charged one may cost less.", "An element's sites are numbered in the order in which the structure lists them.", "The remaining notes are on the crystal's structure and ground state.", "In our tests on oxides of divalent Mn or Ni, the gap in r²SCAN with a U was mostly too narrow, by up to 1.8 eV.", "r²SCAN+U can choose the wrong magnetic order, or give one to a crystal that really has none."], "caution": "Some of these results are doubtful; see the notes after them.", "structure": {"cell": {"a": 5.833, "b": 4.705, "c": 10.119, "beta": 91.07}, "sites": [["Ni", "2a", 0, 0, 0], ["Ni", "4e", 0.2575, 0.0133, 0.7261], ["P", "4e", 0.249, 0.578, 0.9052], ["O", "4e", 0.0341, 0.7345, 0.838], ["O", "4e", 0.2325, 0.2452, 0.3986], ["O", "4e", 0.2437, 0.6922, 0.0478], ["O", "4e", 0.4489, 0.7003, 0.8269]], "relaxed_in": "r²SCAN+U (U = 2.4 eV on Ni)", "starting_structure": "a measured one from the Crystallography Open Database"}, "values": {"formation_energy_with_its_atom_put_in_its_element_eV": 5.24, "element_as": "Ni's fitted energy", "change_of_net_moment_muB": -4.0}, "ground_state": {"method": "r²SCAN+U", "program": "dft", "energy_above_hull_meV_per_atom": 0, "magnetic_order": "ferrimagnetic", "kind_of_order_is_decided_in_this_method": false}, "notes_on_the_results": {"notes": ["Of the sites that DFT relaxed, the cheapest is Ni1.", "Relaxing moves the nearest atoms: 6 O by 0.08 Å outwards on average.", "The crystal's gap in r²SCAN+U is 3.91 eV, and the vacancy leaves 2.0 empty states about 0.1 eV above the valence band.", "If Ni's charge in the crystal is +2, as was assumed, its vacancy leaves two holes. A U can hold them on single atoms, so relaxations were started with them on chosen atoms, and with none chosen. In the lowest, no single atom with a U takes up much of them. Every start ended in that state. No start put a lone hole on a single anion. Other placements may be lower.", "A learned potential (PET-OMat) gave DFT its first guesses, and found no other low minimum by pushing the atoms around this vacancy. Two further starting structures for DFT, on one of the sites, had a new bond between two of the vacancy's anions. Those gave no clearly lower form. Also relaxed: Ni2, 0.50 eV higher (its largest move is O's 0.18 Å); another Ni2, 0.55 eV higher (its largest move is O's 0.19 Å).", "The remaining notes are on the crystal's structure and ground state.", "The magnetic order is undecided, since the lowest states are too close to rank with confidence.", "The gap depends on the order: in r²SCAN+U and on the same k-points, another state, with opposed spins and no net moment, has a gap that is 0.06 eV wider."]}, "run_times": {"this_property": ["The learned potential PET-OMat, relaxations of a supercell with a vacancy (103 atoms, 3 defect positions): 4.1 min on 16 vCPUs (AMD EPYC).", "r²SCAN+U relaxation in a fixed cell, 17 runs (5 k-points, spin-polarised): from 78 s (104 atoms, 5 steps) to 3.5 min (103 atoms, 12 steps) on 16 vCPUs (AMD EPYC), summing to 41 min.", "r²SCAN+U single point (26 atoms, 20 k-points, spin-polarised): 24 s on 4 vCPUs (AMD EPYC).", "r²SCAN+U single point, 2 runs (spin-polarised): 25 s (26 atoms, 64 k-points) and 1.9 min (103 atoms, 16 k-points) on 16 vCPUs (AMD EPYC).", "Together these used 13 vCPU-hours.", "Its runs, timed or not, include those on the perfect crystal, but not any shared ones behind its element's energy."]}}